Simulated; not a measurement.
{"material": "amorphous Zr₆₉Nb₂₁Ge₅Te₅ oxide", "nominal_atomic_percent": {"Ge": 1.61, "Nb": 6.76, "O": 67.79, "Te": 1.61, "Zr": 22.22}, "how_its_cells_were_made": "The learned potential PET-MAD-S 1.6 cooled 6 melts of about 100 atoms (starting temperature 3300 to 3700 K) at 72 to 82 K/ps, with its pressure corrected to DFT's, to 45% of their starting temperature, and then to 300 K in a few ps. VASP, in r²SCAN+rVV10 without spin, then relaxed each glass's atoms and volume at 0 K. Springs kept the hot anions from pairing. So fast a quench leaves more disorder than a real glass has, and the composition may really crystallise or unmix.", "cell": "Number 1 of 6. One cell's values scatter about the glass's.", "atoms_in_the_cell": {"Ge": 2, "Nb": 6, "O": 67, "Te": 2, "Zr": 22}, "structure": {"method": "A learned potential's quench, last relaxed in r²SCAN+rVV10 by our DFT code.", "cubic_cell_side_angstrom": 10.727, "positions_angstrom": {"Ge": [[4.6, 6.87, 7.91], [7.61, 5.06, 7.85]], "Nb": [[2.2, 1.74, 8.04], [4.77, 3.8, 7.71], [2.36, 0.22, 4.74], [5.92, 0.3, 4.32], [2.78, 10.21, 1.12], [0.24, 4.36, 7.92]], "O": [[6.14, 9.06, 3.99], [5.03, 1.87, 8.49], [2.84, 3.41, 0.73], [6.46, 10.42, 8.98], [8.17, 6.3, 8.93], [1.69, 7.34, 4.42], [3.65, 6.48, 2.21], [2.77, 1.13, 9.7], [4.05, 10.34, 4.68], [7.18, 4.22, 3.59], [7.38, 3.49, 8.78], [0.65, 10.15, 5.38], [3.72, 6.39, 9.56], [10.64, 4.96, 1.79], [4.75, 10.62, 10.71], [0.96, 4.98, 6.06], [7.35, 1.77, 4.32], [5.5, 8.09, 9.12], [9.04, 10.53, 1.01], [8.36, 1.11, 9.51], [6.49, 2.0, 0.31], [6.32, 0.28, 6.16], [9.39, 10.08, 7.61], [7.4, 5.56, 6.08], [10.42, 1.97, 0.14], [1.07, 7.86, 1.06], [1.81, 10.56, 2.97], [8.68, 8.91, 10.01], [7.8, 4.41, 1.04], [4.48, 3.93, 9.63], [4.96, 3.62, 1.69], [2.98, 7.85, 7.75], [2.16, 4.55, 3.49], [5.83, 5.5, 8.2], [9.21, 4.37, 7.16], [0.74, 10.38, 0.69], [0.4, 0.98, 8.34], [6.94, 6.73, 3.35], [6.54, 0.42, 2.36], [9.99, 4.25, 9.7], [1.02, 2.55, 2.34], [2.54, 0.44, 6.78], [8.55, 1.87, 6.63], [0.37, 7.9, 6.59], [9.6, 4.38, 4.27], [3.19, 3.07, 7.04], [0.94, 6.1, 8.34], [1.49, 3.43, 9.04], [9.99, 9.71, 3.1], [0.34, 8.73, 9.17], [4.92, 1.96, 3.71], [6.17, 3.2, 6.55], [5.44, 7.64, 6.51], [0.58, 2.68, 6.63], [10.2, 7.11, 3.06], [6.5, 8.82, 0.99], [5.79, 6.39, 0.74], [3.74, 5.5, 6.95], [1.93, 5.66, 0.39], [3.5, 1.19, 1.57], [8.7, 2.23, 1.93], [2.97, 9.07, 10.19], [2.38, 2.08, 4.55], [3.81, 9.11, 2.1], [8.73, 8.28, 5.54], [10.31, 1.66, 4.4], [8.63, 7.01, 1.12]], "Te": [[9.69, 8.23, 7.91], [4.59, 9.79, 8.95]], "Zr": [[10.52, 8.41, 4.61], [0.85, 3.68, 0.47], [1.47, 6.31, 2.47], [8.52, 3.02, 10.51], [5.39, 7.74, 2.32], [10.31, 1.03, 2.29], [7.26, 7.33, 10.39], [4.45, 2.14, 10.61], [7.95, 3.52, 5.3], [2.03, 6.65, 6.34], [7.07, 10.67, 0.39], [1.91, 7.34, 9.78], [10.11, 0.02, 9.81], [6.69, 2.6, 2.45], [3.28, 2.87, 2.78], [0.67, 3.48, 4.54], [6.93, 7.48, 5.24], [6.94, 1.38, 7.82], [9.92, 8.58, 1.39], [10.25, 0.9, 6.38], [8.64, 5.41, 2.55], [4.04, 5.27, 0.51]]}}, "density": {"method": "The volume that VASP's r²SCAN+rVV10 gave after the learned potential's quench.", "known_error": "It was 4% from the measured density (root mean square) in 45 oxide glasses and dense films.", "g_per_cm3": 5.43}, "thermal_conductivity": {"method": "Calculated by the harmonic theory of Allen and Feldman, in r²SCAN+rVV10 without spin, by our plane-wave PAW DFT code. That relaxed the cell's atoms again at its volume, to 0.003 eV/Å, and found its force constants by perturbation theory, at 500 eV and Γ. They were interpolated to 4×4×4 wavevectors, with the long-ranged forces of the Born charges. A mode's diffusivity sums its couplings to the others by the heat flux, and we gave that sum's delta function a Gaussian's standard deviation of 1.2 meV, which is four spacings of the lower half of the modes. The modes have Bose–Einstein statistics, and the structure is frozen at every temperature. Anharmonicity, the long free paths of sound waves, any electrons' heat and a film's interfaces are left out.", "known_error": "It usually reads low, and it failed its check on films. For about 55 bulk oxide glasses at room temperature, it gave a median 0.8 of the measured value, and 0.65 to 1.1 for eight in ten. About a quarter of those were measured as diffusivities, which we multiplied by our own heat capacities. For 19 oxide and nitride films the median was 0.8 too, but that range was 0.5 to 1.6, and it predicted the changes between one laboratory's films no better than assuming none. In–Zn and In–Ga–Zn oxides read 0.45 to 0.75, and no oxide of Hf or Zr could be checked. Other temperatures are nearly unchecked, and the cold values can be much lower still, as Si₃N₄'s was at 100 K.", "at_300_k_w_per_m_k": 1.01, "along_x_y_and_z_at_300_k_w_per_m_k": [1.0, 1.02, 1.02], "by_temperature_w_per_m_k": {"100 K": 0.473, "150 K": 0.682, "200 K": 0.831, "250 K": 0.936, "300 K": 1.01, "400 K": 1.1, "500 K": 1.15, "600 K": 1.18}}, "dielectric_response": {"method": "Perturbation theory in r²SCAN+rVV10 by our DFT code, on a shifted 2×2×2 mesh, with the ions' part from the harmonic modes at Γ. One soft mode can dominate that part in a cell.", "known_error": "These weren't themselves checked against measurements. In 356 oxide cells both constants were a median 2% above those of a method in VASP, whose static constant erred by about 25% against measured oxides. That one was 1.6 to 1.8 times too high for five of nine films with much La or Zr, and only 0.4 to 0.6 of the four highest measured constants, those of Nb₂O₅, SrTa₂O₆, LaLuO₃ and a bismuth borate.", "electronic_dielectric_constant": 4.83, "static_dielectric_constant": 23.7, "mean_born_charges_e": {"Ge": 4.31, "Nb": 6.13, "O": -2.55, "Te": 4.62, "Zr": 5.28}}, "run_times": ["r²SCAN+rVV10 relaxation, perturbation theory with a field and Allen–Feldman sums in our DFT code (99 atoms): 669 s on 16 vCPUs (AMD EPYC)."]}